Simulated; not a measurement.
{"formula": "LuRh2", "space_group": "Fd-3m", "property": "optical response and colour of a metal", "method": {"name": "r²SCAN", "program": "dft", "known_error": "In our tests on 21 metals, its reflectance near 633 nm missed the measured one by 4 percentage points in the median, but by 19 to 28 in copper, TiN and AuAl₂, and in an earlier test by 38 in VN."}, "notes": ["The spectrum is that of independent particles, without local fields or spin–orbit coupling. The free electrons' damping isn't calculated, but taken as 0.1 eV. The transitions between bands are smeared by 0.1 eV, and their lifetimes, which would smooth peaks and dips, are left out.", "A reflectance is a flat surface's at normal incidence, and the colour is that of its mirror reflection in daylight. They and ε are means over polarisations. The film is free-standing and has that mean ε, and the sunlight is AM1.5G. The sphere is far smaller than the wavelength, and a value for a range is a mean over photon energy.", "The lowest plasmon is taken as the first energy at which ε₁ rises through zero with an ε₂ under 2, or under 5 if that zero is sharp. The strongest peak of energy loss can lie far higher. Over 8 eV ε₁ often grazes zero, so the plasmon can be many eV wide, and another zero could have counted. Its energy hasn't been tested against measurement."], "structure": {"origin_choice": 2, "cell": {"a": 7.415}, "sites": [["Lu", "8a", 0.125, 0.125, 0.125], ["Rh", "16d", 0.5, 0.5, 0.5]], "relaxed_in": "r²SCAN", "starting_structure": "a measured one from the Crystallography Open Database"}, "values": {"unscreened_plasma_energy_of_free_electrons_eV": 3.84, "lowest_plasmon_eV": 10.11, "interband_onset_eV": null, "reflectance_percent": {"450 nm": 59, "550 nm": 61, "633 nm": 68, "650 nm": 69}, "permittivity_at_633_nm": {"ε1": -13, "ε2": 26}, "interband_ε2": {"0.5 eV": 85, "0.75 eV": 73, "1 eV": 62, "1.25 eV": 47, "1.5 eV": 46, "2 eV": 24, "3 eV": 15, "5 eV": 6.9}, "plasmonic_quality_−ε1/ε2_at_633_nm": 0.52, "colour_CIELAB": {"L*": 83, "a*": 3, "b*": 3, "C*": 4}, "sunlight_absorbed_by_an_opaque_piece_percent": 33, "daylight_through_a_10_nm_film_percent": 19, "absorption_of_a_small_sphere_in_water_um2_per_um3": {"400 to 700 nm": 13, "700 to 1350 nm": 3.0}, "mean_interband_ε2_from_800_to_2500_nm": 61}, "ground_state": {"method": "r²SCAN", "program": "dft", "energy_above_hull_meV_per_atom": 0, "magnetic_order": "none"}, "notes_on_the_results": {"notes": ["With the transitions between bands, the lowest plasmon lies at 10.11 eV, where the mean ε₁ rises through zero and ε₂, with the free electrons' part, is 1.5.", "The mean ε₂ of the transitions between bands is already over 1 at 0.3 eV, the lowest energy that is looked at, so no onset is given. A clear window, in which it stays under 1 just above the plasmon, is looked for only where the plasmon lies under 5 eV.", "The absorption of a small sphere of it in water has no strong, clear peak between 0.5 and 5 eV, but rises to 75 μm² per μm³ by 5 eV. The sphere's plasmon needs ε₁ near −3.5 and a small ε₂."]}, "run_times": {"this_property": ["r²SCAN single point with independent-particle optics (6 atoms, 9×9×9 k-mesh, 61 empty bands): 5.9 min on 4 vCPUs (AMD EPYC)."]}}